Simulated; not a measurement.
{"formula": "TaNb3S8", "space_group": "R-3m", "property": "one free layer's structure and bands, and the energy to peel it off the crystal", "method": {"name": "r²SCAN+rVV10", "program": "dft", "known_error": "In our tests its exfoliation energies lay within the wide scatter of measurements for three crystals and 35% under the one measurement for a fourth, and of gapless layers only graphene has been compared, whose work function it put 0.3 eV too low."}, "notes": ["The layer's values leave out spin–orbit coupling.", "The shortest contact between the crystal's layers is S–S.", "The layer was relaxed with about 14 Å of vacuum between its images, keeping its symmetry, and wasn't tested for distortions or unstable vibrations. Its cell is converged to about 0.3% by its stress, with any steps made between relaxations in fixed cells.", "The space group and the ground state are the bulk crystal's, as are the sizes of the errors in the later notes, though their warnings about the method hold for the layer too."], "caution": "Some of these results are doubtful; see the notes after them.", "structure": {"free_layer": {"layer_group_in_its_standard_setting": "p-3m1", "cell": {"a": 6.753, "b": 6.753, "gamma": 120.0}, "columns": ["element", "x", "y", "height_Å"], "atoms": [["Ta", 0.0, 0.0, 0.0], ["Nb", 0.0, 0.5, 0.0], ["Nb", 0.5, 0.0, 0.0], ["Nb", 0.5, 0.5, 0.0], ["S", 0.3333, 0.6667, -1.528], ["S", 0.3309, 0.1655, -1.522], ["S", 0.8345, 0.1655, -1.522], ["S", 0.8345, 0.6691, -1.522], ["S", 0.1655, 0.3309, 1.522], ["S", 0.1655, 0.8345, 1.522], ["S", 0.6691, 0.8345, 1.522], ["S", 0.6667, 0.3333, 1.528]], "relaxed_in": "r²SCAN+rVV10"}, "bulk_crystal": {"cell": {"a": 6.742, "c": 18.276}, "sites": [["Ta", "3a", 0, 0, 0], ["Nb", "9e", 0.5, 0, 0], ["S", "6c", 0, 0, 0.2495], ["S", "18h", 0.1655, 0.8345, 0.0835]], "relaxed_in": "r²SCAN+rVV10", "starting_structure": "a calculated one from the Alexandria database"}}, "values": {"exfoliation_energy_meV_per_Å2": 21.9, "exfoliation_energy_meV_per_atom": 72, "exfoliation_energy_from_a_better_stacking_meV_per_Å2": 24.0, "layer_band_gap_eV": 0.0, "layer_states_at_fermi_level_per_eV_per_atom": 0.6, "layer_work_function_eV": 5.38, "layer_magnetic_order": "none", "layer_thickness_between_outermost_nuclei_Å": 3.06, "layer_strain_when_freed_percent": 0.2, "layer_spacing_in_the_crystal_Å": 6.09, "shortest_contact_between_layers_Å": 3.6}, "ground_state": {"method": "r²SCAN+rVV10", "program": "dft", "energy_above_hull_meV_per_atom": 43, "magnetic_order": "none"}, "notes_on_the_results": {"notes": ["By an estimate from runs of rigid layers, the crystal would gain 2.1 meV/Å² by sliding its layers to another stacking."]}, "run_times": {"this_property": ["r²SCAN+rVV10 single point, 10 runs (12 atoms): from 9 s to 32 s (both of those: 891 k-points) on 16 vCPUs (AMD EPYC), summing to 3.0 min.", "r²SCAN+rVV10 single point, 2 runs (12 atoms, cell with vacuum): 11 s (81 k-points) and 12 s (64 k-points) on 4 vCPUs (AMD EPYC).", "r²SCAN+rVV10 relaxation in a fixed cell, 3 runs (12 atoms, 81 k-points, cell with vacuum, 4 steps): 8 to 16 s each on 16 vCPUs, summing to 33 s.", "r²SCAN+rVV10 single point with band energies (12 atoms, 64 k-points, bands at 57 k-points, cell with vacuum): 13 s on 16 vCPUs (AMD EPYC).", "Together these used 62 vCPU-minutes."]}}